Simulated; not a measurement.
{"formula": "Cr2CoRh", "space_group": "I4/mmm", "property": "orbital make-up of the electronic states", "method": {"name": "r²SCAN, with Löwdin's projections of the states", "program": "our DFT code", "known_error": "In our tests on 61 crystals, our DFT code and VASP agreed within 0.05 eV on a centre and 1 point on a share nine times in ten, but another choice of orbitals often changes a share by 10 to 60% of itself, and typically moves a centre by 0.1 eV, or by 0.3 for an early metal's d and 0.7 for a metal's p."}, "notes": ["Our DFT code projects the states on free atoms' orbitals, made orthogonal by Löwdin's method, and our own script averages over energy, so counts and shares are approximate.", "A shell's centre is the mean energy of the middle 80% of its filled states, over all its element's atoms, and its marks are the means around their 10% and 90% points. Its count includes its share of the bonds, so a formally empty shell has one too.", "Energies are from the Fermi level, and states are counted down to −12 eV, or −17 for Cr 3d. A shell may have gaps between its marks, so its centre is a mean and needn't be a level. Weight in a distant band can pull a mark far out, and the centre too.", "Densities of states are of both spins, and are converged to about 5%, except beside narrow peaks and in dips. Those at the Fermi level are averaged over about 0.1 eV, so beside a steep edge they take in its tail.", "The rest of the states lies in shells that aren't named, such as most elements' outer s, or in no orbital, as between the atoms. Most metals' empty p shells aren't projected on, so their neighbours' counts and shares take in part of that weight.", "The remaining notes are on the crystal's structure and ground state.", "r²SCAN puts the magnetic metals Cr, Fe and Co too low in energy beside many of their compounds, so one that has been made can seem unstable, most of all where that element is among its competing phases.", "r²SCAN can give a metal moments that are too large, or that the real one lacks, and can choose the wrong order.", "r²SCAN's large moments on Cr made several metals' volumes over 5% too large in our tests."], "caution": "The crystal's structure or ground state is in some doubt; see the notes after the results.", "values": {"filled_shells": {"Cr 3d": {"electrons_per_atom": 5.0, "centre_eV": -1.99, "lower_mark_eV": -4.2, "upper_mark_eV": -0.5}, "Co 3d": {"electrons_per_atom": 7.6, "centre_eV": -2.65, "lower_mark_eV": -4.4, "upper_mark_eV": -0.8}, "Rh 4d": {"electrons_per_atom": 8.3, "centre_eV": -2.96, "lower_mark_eV": -4.7, "upper_mark_eV": -0.8}}, "states_at_the_fermi_level_per_eV_per_atom": 0.86, "mean_states_per_eV_per_atom_in_ranges_from_the_fermi_level": {"−1.5 to 0 eV": 1.38, "−0.3 to 0 eV": 1.0, "0 to 0.3 eV": 0.68, "0 to 1.5 eV": 0.66}, "shares_at_the_fermi_level_percent": {"Cr 3d": 44, "Co 3d": 19, "Rh 4d": 17, "the rest": 20}, "states_at_the_fermi_level_per_eV_per_atom_of_its_element": {"Cr 3d": 0.75, "Co 3d": 0.66, "Rh 4d": 0.58}}, "structure": {"cell": {"a": 3.665, "c": 7.692}, "sites": [["Cr", "4d", 0, 0.5, 0.25], ["Co", "2a", 0, 0, 0], ["Rh", "2b", 0, 0, 0.5]], "relaxed_in": "r²SCAN", "starting_structure": "a calculated one from the Alexandria database"}, "ground_state": {"method": "r²SCAN", "program": "our DFT code", "energy_above_hull_meV_per_atom": 113, "magnetic_order": "antiferromagnetic"}, "notes_on_the_results": {"notes": ["Within 1.5 eV of the Fermi level the density of states, per eV and atom and averaged over about 0.1 eV, is highest (1.71) at −0.70 eV. Within 1.5 eV of the Fermi level it is lowest (0.22) at +1.45 eV.", "The remaining notes are on the crystal's structure and ground state.", "In its magnetic order, a distortion strains the crystal by up to 0.8%, which is averaged out in the structure that is given."]}, "run_times": {"this_property": ["Our DFT code, r²SCAN single point with density of states (8 atoms, 500 k-points, 2,916-point k-mesh for the density of states, spin-polarised): 2.1 min on 16 vCPUs (Intel Xeon)."]}}